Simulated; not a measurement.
{"material": "amorphous Ca₀.₆Si₀.₄O₁.₄ on 4H-SiC", "family": "amorphous insulators on GaN and silicon carbide", "design": {"channel": "4H-SiC", "host": "Ca", "guest": "Si", "share": 0.4, "nitrogen": 0}, "what": "one periodic stack of amorphous Ca₀.₆Si₀.₄O₁.₄ and 4H-SiC(0001), with two interfaces", "formula": "Ca27C120H24O75Si138", "method": "Quenched from the melt with the learned potential PET-MAD, and partly relaxed in r²SCAN with the channel's inner planes held. The barriers use this stack's line-up, HSE06 edges for the channel, and dielectric-dependent PBE0 edges for the vibrating glass. The channel is two mirrored halves, whose backs are capped with hydrogen and face each other across a gap.", "check_against_measurements": {"summary": "Barriers for holes were compared with 18 photoemission values from three groups, mostly of simple oxides on GaN. A change of insulator within one group's values was 0.63 eV off, against 1.03 eV for predicting no change, but among the metal oxides alone it was hardly better than predicting no change. Barriers for electrons failed the same check (1.6 eV off, no better than no change), and oxynitrides, the interface's own dipole and the other properties are unchecked.", "properties": {"barrier for holes": {"bar": "missed, with an error in a change of 0.63 eV, where 0.5 was allowed and predicting no change gives 1.03", "least_change_taken_as_resolved": "0.65 eV"}}, "failed": {"barrier for electrons": "an error in a change of 1.63 eV, against a bar of 0.50 and 1.60 for predicting no change"}}, "known_limit": "Against 12 measured cases on GaN and SiC, ten of this method's conduction edges were within about 0.8 eV, as often high as low. MgO's was about 3 eV too low, and that of an oxide of Al and Ti 1.5 eV too high. So a change in the barrier for electrons between insulators was no better than predicting none.", "caveats": ["By our own rule, a cell is partly crystallised if its cations' strongest Bragg peak is over half a perfect crystal's. Glassy ones have 0.15 to 0.4 of it, and some lie between.", "The hybrid's gaps of these glasses can miss those of real films by about 2 eV either way. Silica's is 9.9 eV against a measured 8.9 (Afanas'ev and Stesmans, 2000), and MgO's barriers on GaN are 2.3 eV for holes and 0.1 for electrons, against a measured 1.2 and 2.8 (Supardan and colleagues, 2019)."], "quench_ps": 13.8, "partly_crystallised": false, "strongest_bragg_peak_of_the_cations": 0.18, "barriers_ev": {"electrons": 1.443, "holes": 2.195}, "r2scan_gap_at_one_k_point_ev": 1.778, "largest_force_left_ev_angstrom": 0.108, "structure_from_learned_potential": {"lattice_angstrom": [[9.228, 5.328, 0.0], [-9.228, 5.328, 0.0], [0.0, 0.0, 47.475]], "sites_fractional": [["Si", 0.9989, 0.502, 0.578], ["Si", 0.1659, 0.8388, 0.5773], ["Si", 0.9996, 0.0006, 0.5791], ["Si", 0.1613, 0.3349, 0.5783], ["Si", 0.3351, 0.6668, 0.57], ["Si", 0.3337, 0.171, 0.5771], ["Si", 0.5038, 0.5017, 0.5787], ["Si", 0.6663, 0.8328, 0.5797], ["Si", 0.4939, 0.9979, 0.5794], ["Si", 0.6682, 0.3322, 0.5778], ["Si", 0.8302, 0.6651, 0.5776], ["Si", 0.831, 0.1648, 0.5781], ["C", 0.1673, 0.6696, 0.564], ["C", 0.3327, 0.0021, 0.5641], ["C", 0.1646, 0.1692, 0.5647], ["C", 0.3331, 0.4976, 0.5642], ["C", 0.5012, 0.8361, 0.5644], ["C", 0.5022, 0.3356, 0.5641], ["C", 0.6653, 0.6679, 0.5643], ["C", 0.8327, 0.9994, 0.5649], ["C", 0.6628, 0.1622, 0.5648], ["C", 0.8336, 0.5002, 0.5639], ["C", 0.9985, 0.8338, 0.5643], ["C", 0.9969, 0.3342, 0.5643], ["Si", 0.1661, 0.6672, 0.5236], ["Si", 0.3336, 0.0009, 0.5245], ["Si", 0.1655, 0.1668, 0.5248], ["Si", 0.3335, 0.4986, 0.5238], ["Si", 0.5014, 0.835, 0.524], ["Si", 0.5009, 0.3341, 0.5246], ["Si", 0.6667, 0.667, 0.5248], ["Si", 0.8335, 0.9996, 0.5251], ["Si", 0.6656, 0.1656, 0.5249], ["Si", 0.833, 0.4996, 0.5245], ["Si", 0.9995, 0.8339, 0.5246], ["Si", 0.9987, 0.3327, 0.5246], ["C", 0.1667, 0.5, 0.5111], ["C", 0.3333, 0.8333, 0.5111], ["C", 0.1667, 1.0, 0.5111], ["C", 0.3333, 0.3333, 0.5111], ["C", 0.5, 0.6667, 0.5111], ["C", 0.5, 0.1667, 0.5111], ["C", 0.6667, 0.5, 0.5111], ["C", 0.8333, 0.8333, 0.5111], ["C", 0.6667, 1.0, 0.5111], ["C", 0.8333, 0.3333, 0.5111], ["C", 0.0, 0.6667, 0.5111], ["C", 0.0, 0.1667, 0.5111], ["Si", 0.1667, 0.5, 0.4712], ["Si", 0.3333, 0.8333, 0.4712], ["Si", 0.1667, 1.0, 0.4712], ["Si", 0.3333, 0.3333, 0.4712], ["Si", 0.5, 0.6667, 0.4712], ["Si", 0.5, 0.1667, 0.4712], ["Si", 0.6667, 0.5, 0.4712], ["Si", 0.8333, 0.8333, 0.4712], ["Si", 0.6667, 1.0, 0.4712], ["Si", 0.8333, 0.3333, 0.4712], ["Si", 0.0, 0.6667, 0.4712], ["Si", 0.0, 0.1667, 0.4712], ["C", 0.1667, 0.6667, 0.4579], ["C", 0.3333, 0.0, 0.4579], ["C", 0.1667, 0.1667, 0.4579], ["C", 0.3333, 0.5, 0.4579], ["C", 0.5, 0.8333, 0.4579], ["C", 0.5, 0.3333, 0.4579], ["C", 0.6667, 0.6667, 0.4579], ["C", 0.8333, 0.0, 0.4579], ["C", 0.6667, 0.1667, 0.4579], ["C", 0.8333, 0.5, 0.4579], ["C", 0.0, 0.8333, 0.4579], ["C", 0.0, 0.3333, 0.4579], ["Si", 0.1667, 0.6667, 0.4181], ["Si", 0.3333, 0.0, 0.4181], ["Si", 0.1667, 0.1667, 0.4181], ["Si", 0.3333, 0.5, 0.4181], ["Si", 0.5, 0.8333, 0.4181], ["Si", 0.5, 0.3333, 0.4181], ["Si", 0.6667, 0.6667, 0.4181], ["Si", 0.8333, 0.0, 0.4181], ["Si", 0.6667, 0.1667, 0.4181], ["Si", 0.8333, 0.5, 0.4181], ["Si", 0.0, 0.8333, 0.4181], ["Si", 0.0, 0.3333, 0.4181], ["C", 1.0, 0.5, 0.405], ["C", 0.1667, 0.8333, 0.405], ["C", 0.0, 0.0, 0.405], ["C", 0.1667, 0.3333, 0.405], ["C", 0.3333, 0.6667, 0.405], ["C", 0.3333, 0.1667, 0.405], ["C", 0.5, 0.5, 0.405], ["C", 0.6667, 0.8333, 0.405], ["C", 0.5, 1.0, 0.405], ["C", 0.6667, 0.3333, 0.405], ["C", 0.8333, 0.6667, 0.405], ["C", 0.8333, 0.1667, 0.405], ["Si", 1.0, 0.5, 0.3651], ["Si", 0.1667, 0.8333, 0.3651], ["Si", 0.0, 0.0, 0.3651], ["Si", 0.1667, 0.3333, 0.3651], ["Si", 0.3333, 0.6667, 0.3651], ["Si", 0.3333, 0.1667, 0.3651], ["Si", 0.5, 0.5, 0.3651], ["Si", 0.6667, 0.8333, 0.3651], ["Si", 0.5, 1.0, 0.3651], ["Si", 0.6667, 0.3333, 0.3651], ["Si", 0.8333, 0.6667, 0.3651], ["Si", 0.8333, 0.1667, 0.3651], ["C", 0.1667, 0.6667, 0.3518], ["C", 0.3333, 0.0, 0.3518], ["C", 0.1667, 0.1667, 0.3518], ["C", 0.3333, 0.5, 0.3518], ["C", 0.5, 0.8333, 0.3518], ["C", 0.5, 0.3333, 0.3518], ["C", 0.6667, 0.6667, 0.3518], ["C", 0.8333, 0.0, 0.3518], ["C", 0.6667, 0.1667, 0.3518], ["C", 0.8333, 0.5, 0.3518], ["C", 0.0, 0.8333, 0.3518], ["C", 0.0, 0.3333, 0.3518], ["H", 0.1667, 0.6667, 0.3293], ["H", 0.3333, 0.0, 0.3293], ["H", 0.1667, 0.1667, 0.3293], ["H", 0.3333, 0.5, 0.3293], ["H", 0.5, 0.8333, 0.3293], ["H", 0.5, 0.3333, 0.3293], ["H", 0.6667, 0.6667, 0.3293], ["H", 0.8333, 0.0, 0.3293], ["H", 0.6667, 0.1667, 0.3293], ["H", 0.8333, 0.5, 0.3293], ["H", 0.0, 0.8333, 0.3293], ["H", 0.0, 0.3333, 0.3293], ["Si", 0.0033, 0.4982, 0.9989], ["Si", 0.1684, 0.8377, 0.9991], ["Si", 0.0014, 0.0024, 0.9966], ["Si", 0.1675, 0.3345, 0.0001], ["Si", 0.3388, 0.6724, 0.9995], ["Si", 0.3364, 0.1725, 0.9979], ["Si", 0.501, 0.5004, 0.001], ["Si", 0.6694, 0.8398, 0.0007], ["Si", 0.4999, 0.0037, 0.0027], ["Si", 0.6663, 0.3338, 0.0027], ["Si", 0.8305, 0.6636, 0.9992], ["Si", 0.8329, 0.1674, 0.0021], ["C", 0.1686, 0.6686, 0.0117], ["C", 0.3329, 0.0033, 0.013], ["C", 0.1671, 0.1675, 0.012], ["C", 0.3347, 0.5029, 0.0126], ["C", 0.502, 0.8363, 0.014], ["C", 0.5004, 0.3353, 0.0145], ["C", 0.668, 0.6707, 0.0128], ["C", 0.8366, 0.002, 0.0134], ["C", 0.6673, 0.1688, 0.015], ["C", 0.8376, 0.5018, 0.0128], ["C", 0.9982, 0.833, 0.0112], ["C", 0.0009, 0.3338, 0.0134], ["Si", 0.1668, 0.6671, 0.0525], ["Si", 0.3328, 0.0008, 0.0529], ["Si", 0.1665, 0.1665, 0.0522], ["Si", 0.3335, 0.5003, 0.0529], ["Si", 0.5002, 0.8334, 0.0536], ["Si", 0.4992, 0.3331, 0.0535], ["Si", 0.6673, 0.6677, 0.053], ["Si", 0.8346, 0.0002, 0.0531], ["Si", 0.6667, 0.1671, 0.0541], ["Si", 0.8348, 0.501, 0.053], ["Si", 0.9994, 0.8334, 0.0521], ["Si", 0.0002, 0.3334, 0.0532], ["C", 0.1667, 0.5, 0.0662], ["C", 0.3333, 0.8333, 0.0662], ["C", 0.1667, 1.0, 0.0662], ["C", 0.3333, 0.3333, 0.0662], ["C", 0.5, 0.6667, 0.0662], ["C", 0.5, 0.1667, 0.0662], ["C", 0.6667, 0.5, 0.0662], ["C", 0.8333, 0.8333, 0.0662], ["C", 0.6667, 1.0, 0.0662], ["C", 0.8333, 0.3333, 0.0662], ["C", 0.0, 0.6667, 0.0662], ["C", 0.0, 0.1667, 0.0662], ["Si", 0.1667, 0.5, 0.1061], ["Si", 0.3333, 0.8333, 0.1061], ["Si", 0.1667, 1.0, 0.1061], ["Si", 0.3333, 0.3333, 0.1061], ["Si", 0.5, 0.6667, 0.1061], ["Si", 0.5, 0.1667, 0.1061], ["Si", 0.6667, 0.5, 0.1061], ["Si", 0.8333, 0.8333, 0.1061], ["Si", 0.6667, 1.0, 0.1061], ["Si", 0.8333, 0.3333, 0.1061], ["Si", 0.0, 0.6667, 0.1061], ["Si", 0.0, 0.1667, 0.1061], ["C", 0.1667, 0.6667, 0.1194], ["C", 0.3333, 0.0, 0.1194], ["C", 0.1667, 0.1667, 0.1194], ["C", 0.3333, 0.5, 0.1194], ["C", 0.5, 0.8333, 0.1194], ["C", 0.5, 0.3333, 0.1194], ["C", 0.6667, 0.6667, 0.1194], ["C", 0.8333, 0.0, 0.1194], ["C", 0.6667, 0.1667, 0.1194], ["C", 0.8333, 0.5, 0.1194], ["C", 0.0, 0.8333, 0.1194], ["C", 0.0, 0.3333, 0.1194], ["Si", 0.1667, 0.6667, 0.1591], ["Si", 0.3333, 0.0, 0.1591], ["Si", 0.1667, 0.1667, 0.1591], ["Si", 0.3333, 0.5, 0.1591], ["Si", 0.5, 0.8333, 0.1591], ["Si", 0.5, 0.3333, 0.1591], ["Si", 0.6667, 0.6667, 0.1591], ["Si", 0.8333, 0.0, 0.1591], ["Si", 0.6667, 0.1667, 0.1591], ["Si", 0.8333, 0.5, 0.1591], ["Si", 0.0, 0.8333, 0.1591], ["Si", 0.0, 0.3333, 0.1591], ["C", 1.0, 0.5, 0.1723], ["C", 0.1667, 0.8333, 0.1723], ["C", 0.0, 0.0, 0.1723], ["C", 0.1667, 0.3333, 0.1723], ["C", 0.3333, 0.6667, 0.1723], ["C", 0.3333, 0.1667, 0.1723], ["C", 0.5, 0.5, 0.1723], ["C", 0.6667, 0.8333, 0.1723], ["C", 0.5, 1.0, 0.1723], ["C", 0.6667, 0.3333, 0.1723], ["C", 0.8333, 0.6667, 0.1723], ["C", 0.8333, 0.1667, 0.1723], ["Si", 1.0, 0.5, 0.2121], ["Si", 0.1667, 0.8333, 0.2121], ["Si", 0.0, 0.0, 0.2121], ["Si", 0.1667, 0.3333, 0.2121], ["Si", 0.3333, 0.6667, 0.2121], ["Si", 0.3333, 0.1667, 0.2121], ["Si", 0.5, 0.5, 0.2121], ["Si", 0.6667, 0.8333, 0.2121], ["Si", 0.5, 1.0, 0.2121], ["Si", 0.6667, 0.3333, 0.2121], ["Si", 0.8333, 0.6667, 0.2121], ["Si", 0.8333, 0.1667, 0.2121], ["C", 0.1667, 0.6667, 0.2254], ["C", 0.3333, 0.0, 0.2254], ["C", 0.1667, 0.1667, 0.2254], ["C", 0.3333, 0.5, 0.2254], ["C", 0.5, 0.8333, 0.2254], ["C", 0.5, 0.3333, 0.2254], ["C", 0.6667, 0.6667, 0.2254], ["C", 0.8333, 0.0, 0.2254], ["C", 0.6667, 0.1667, 0.2254], ["C", 0.8333, 0.5, 0.2254], ["C", 0.0, 0.8333, 0.2254], ["C", 0.0, 0.3333, 0.2254], ["H", 0.1667, 0.6667, 0.248], ["H", 0.3333, 0.0, 0.248], ["H", 0.1667, 0.1667, 0.248], ["H", 0.3333, 0.5, 0.248], ["H", 0.5, 0.8333, 0.248], ["H", 0.5, 0.3333, 0.248], ["H", 0.6667, 0.6667, 0.248], ["H", 0.8333, 0.0, 0.248], ["H", 0.6667, 0.1667, 0.248], ["H", 0.8333, 0.5, 0.248], ["H", 0.0, 0.8333, 0.248], ["H", 0.0, 0.3333, 0.248], ["O", 0.3471, 0.3394, 0.89], ["O", 0.4792, 0.4413, 0.685], ["O", 0.6973, 0.8101, 0.7354], ["Si", 0.5305, 0.737, 0.7477], ["Ca", 0.586, 0.4598, 0.8779], ["Si", 0.192, 0.8695, 0.9311], ["O", 0.6863, 0.3798, 0.7313], ["O", 0.7907, 0.6632, 0.8942], ["Ca", 0.2771, 0.0484, 0.869], ["O", 0.0208, 0.521, 0.6118], ["O", 0.9951, 0.6873, 0.8138], ["O", 0.5353, 0.9323, 0.8713], ["Ca", 0.3631, 0.8846, 0.7486], ["Ca", 0.2641, 0.1213, 0.7959], ["O", 0.7852, 0.1755, 0.8604], ["O", 0.3592, 0.6888, 0.9653], ["O", 0.5319, 0.2384, 0.6653], ["Ca", 0.5054, 0.1732, 0.9283], ["Si", 0.3412, 0.691, 0.9313], ["O", 0.3463, 0.184, 0.9644], ["O", 0.4677, 0.5627, 0.7522], ["O", 0.0312, 0.7761, 0.918], ["O", 0.1026, 0.1235, 0.877], ["O", 0.6716, 0.8687, 0.9653], ["Ca", 0.3197, 0.3355, 0.6372], ["O", 0.8765, 0.6852, 0.7438], ["O", 0.9958, 0.2799, 0.9219], ["Ca", 0.1793, 0.1891, 0.9284], ["Ca", 0.3197, 0.0251, 0.6418], ["Ca", 0.672, 0.483, 0.6403], ["O", 0.8211, 0.6564, 0.6114], ["O", 0.6567, 0.8351, 0.6133], ["O", 0.4119, 0.1964, 0.7178], ["Si", 0.6482, 0.4759, 0.9531], ["O", 0.1639, 0.3458, 0.9655], ["O", 0.8083, 0.1535, 0.9676], ["Ca", 0.2363, 0.6894, 0.6294], ["Ca", 0.1121, 0.9992, 0.7028], ["Ca", 0.8814, 0.0204, 0.8546], ["O", 0.8327, 0.1659, 0.6126], ["O", 0.6628, 0.3432, 0.9682], ["O", 0.9963, 0.9988, 0.9626], ["Ca", 0.9878, 0.368, 0.8784], ["Si", 0.0434, 0.2229, 0.7512], ["Ca", 0.2765, 0.4573, 0.8097], ["O", 0.2982, 0.8095, 0.9216], ["O", 0.4262, 0.7436, 0.7227], ["O", 0.3328, 0.1757, 0.611], ["O", 0.7962, 0.6309, 0.9641], ["Si", 0.6747, 0.7433, 0.8189], ["O", 0.6776, 0.3289, 0.6118], ["O", 0.2661, 0.1726, 0.6732], ["O", 0.1452, 0.2548, 0.7787], ["Si", 0.9679, 0.801, 0.8318], ["Si", 0.9486, 0.688, 0.8883], ["O", 0.798, 0.742, 0.8406], ["O", 0.5159, 0.8288, 0.7739], ["Ca", 0.8774, 0.3428, 0.7186], ["O", 0.1578, 0.8099, 0.6704], ["O", 0.879, 0.8827, 0.68], ["O", 0.7181, 0.6984, 0.79], ["O", 0.3096, 0.2401, 0.8376], ["Si", 0.2316, 0.2786, 0.864], ["Si", 0.6655, 0.0141, 0.9551], ["O", 0.5378, 0.1822, 0.877], ["Ca", 0.4484, 0.8211, 0.823], ["Si", 0.0361, 0.7067, 0.7408], ["Si", 0.4312, 0.2687, 0.6865], ["Ca", 0.6556, 0.1565, 0.6411], ["O", 0.2657, 0.8875, 0.7959], ["O", 0.8858, 0.5914, 0.671], ["O", 0.2199, 0.6332, 0.8134], ["O", 0.5102, 0.6355, 0.8289], ["O", 0.0281, 0.9515, 0.8151], ["Si", 0.6122, 0.109, 0.8579], ["Si", 0.6044, 0.8954, 0.8985], ["O", 0.4899, 0.7399, 0.9138], ["Si", 0.5424, 0.2305, 0.7414], ["O", 0.2103, 0.5322, 0.9239], ["O", 0.1251, 0.5474, 0.6684], ["O", 0.9995, 0.9952, 0.6135], ["Ca", 0.7496, 0.6647, 0.7038], ["O", 0.2637, 0.0279, 0.9173], ["O", 0.5012, 0.4985, 0.6128], ["O", 0.1665, 0.375, 0.8518], ["O", 0.7131, 0.9127, 0.8181], ["O", 0.7563, 0.9066, 0.8942], ["O", 0.1002, 0.349, 0.7272], ["O", 0.1685, 0.8385, 0.6117], ["O", 0.5212, 0.0121, 0.9681], ["Ca", 0.8375, 0.8222, 0.9299], ["O", 0.519, 0.499, 0.9667], ["O", 0.175, 0.8477, 0.9649], ["O", 0.1514, 0.8745, 0.7356], ["O", 0.6341, 0.0239, 0.9224], ["O", 0.0398, 0.6073, 0.7145], ["Ca", 0.8266, 0.9869, 0.6409], ["O", 0.094, 0.6485, 0.7667], ["Si", 0.0528, 0.6407, 0.6803], ["Ca", 0.8944, 0.8842, 0.769], ["Ca", 0.8026, 0.015, 0.7103], ["Si", 0.1469, 0.7161, 0.7988], ["O", 0.4756, 0.9835, 0.6141], ["Ca", 0.9881, 0.3461, 0.6415], ["Si", 0.0824, 0.4057, 0.9435], ["O", 0.0137, 0.0696, 0.736], ["O", 0.0128, 0.4808, 0.9643], ["O", 0.8239, 0.1742, 0.6752], ["O", 0.6133, 0.4191, 0.9222], ["O", 0.5723, 0.0966, 0.7433], ["O", 0.4838, 0.257, 0.7711], ["Ca", 0.3181, 0.5067, 0.7133], ["Ca", 0.638, 0.5041, 0.7665], ["O", 0.0433, 0.8194, 0.8633], ["Ca", 0.6799, 0.0744, 0.7861], ["Ca", 0.9777, 0.8063, 0.6402], ["O", 0.1604, 0.3517, 0.6126], ["O", 0.8735, 0.1856, 0.7561], ["O", 0.96, 0.5506, 0.8816], ["O", 0.5523, 0.0742, 0.8259]]}, "structure_after_r2scan": {"lattice_angstrom": [[9.228, 5.328, 0.0], [-9.228, 5.328, 0.0], [0.0, 0.0, 47.475]], "sites_fractional": [["Si", 0.9962, 0.4979, 0.5776], ["Si", 0.1647, 0.8362, 0.5773], ["Si", 0.9991, 0.9981, 0.5791], ["Si", 0.161, 0.3335, 0.5782], ["Si", 0.3351, 0.6655, 0.5678], ["Si", 0.3329, 0.1686, 0.5772], ["Si", 0.5033, 0.4993, 0.5786], ["Si", 0.6653, 0.8303, 0.5793], ["Si", 0.4932, 0.9964, 0.5789], ["Si", 0.6674, 0.3298, 0.5777], ["Si", 0.8288, 0.6627, 0.5777], ["Si", 0.8308, 0.1623, 0.5777], ["C", 0.1666, 0.667, 0.5643], ["C", 0.3312, 0.0, 0.5641], ["C", 0.1643, 0.1677, 0.5649], ["C", 0.3329, 0.4967, 0.5643], ["C", 0.5005, 0.8343, 0.5641], ["C", 0.5013, 0.3333, 0.5642], ["C", 0.6644, 0.6658, 0.5643], ["C", 0.8323, 0.9971, 0.5648], ["C", 0.6629, 0.1608, 0.5647], ["C", 0.8322, 0.4984, 0.5639], ["C", 0.9976, 0.8313, 0.5645], ["C", 0.9965, 0.332, 0.5642], ["Si", 0.1658, 0.6669, 0.5234], ["Si", 0.3332, 0.0008, 0.5245], ["Si", 0.1652, 0.1664, 0.5249], ["Si", 0.3335, 0.4983, 0.5235], ["Si", 0.5015, 0.8349, 0.5236], ["Si", 0.5011, 0.3337, 0.5247], ["Si", 0.6668, 0.6665, 0.5248], ["Si", 0.8336, 0.9991, 0.525], ["Si", 0.6655, 0.1655, 0.5248], ["Si", 0.8325, 0.499, 0.5245], ["Si", 0.9994, 0.8336, 0.5247], ["Si", 0.9984, 0.332, 0.5246], ["C", 0.1667, 0.5, 0.5111], ["C", 0.3333, 0.8333, 0.5111], ["C", 0.1667, 1.0, 0.5111], ["C", 0.3333, 0.3333, 0.5111], ["C", 0.5, 0.6667, 0.5111], ["C", 0.5, 0.1667, 0.5111], ["C", 0.6667, 0.5, 0.5111], ["C", 0.8333, 0.8333, 0.5111], ["C", 0.6667, 1.0, 0.5111], ["C", 0.8333, 0.3333, 0.5111], ["C", 0.0, 0.6667, 0.5111], ["C", 0.0, 0.1667, 0.5111], ["Si", 0.1667, 0.5, 0.4712], ["Si", 0.3333, 0.8333, 0.4712], ["Si", 0.1667, 1.0, 0.4712], ["Si", 0.3333, 0.3333, 0.4712], ["Si", 0.5, 0.6667, 0.4712], ["Si", 0.5, 0.1667, 0.4712], ["Si", 0.6667, 0.5, 0.4712], ["Si", 0.8333, 0.8333, 0.4712], ["Si", 0.6667, 1.0, 0.4712], ["Si", 0.8333, 0.3333, 0.4712], ["Si", 0.0, 0.6667, 0.4712], ["Si", 0.0, 0.1667, 0.4712], ["C", 0.1667, 0.6667, 0.4579], ["C", 0.3333, 0.0, 0.4579], ["C", 0.1667, 0.1667, 0.4579], ["C", 0.3333, 0.5, 0.4579], ["C", 0.5, 0.8333, 0.4579], ["C", 0.5, 0.3333, 0.4579], ["C", 0.6667, 0.6667, 0.4579], ["C", 0.8333, 0.0, 0.4579], ["C", 0.6667, 0.1667, 0.4579], ["C", 0.8333, 0.5, 0.4579], ["C", 0.0, 0.8333, 0.4579], ["C", 0.0, 0.3333, 0.4579], ["Si", 0.1667, 0.6667, 0.4181], ["Si", 0.3333, 0.0, 0.4181], ["Si", 0.1667, 0.1667, 0.4181], ["Si", 0.3333, 0.5, 0.4181], ["Si", 0.5, 0.8333, 0.4181], ["Si", 0.5, 0.3333, 0.4181], ["Si", 0.6667, 0.6667, 0.4181], ["Si", 0.8333, 0.0, 0.4181], ["Si", 0.6667, 0.1667, 0.4181], ["Si", 0.8333, 0.5, 0.4181], ["Si", 0.0, 0.8333, 0.4181], ["Si", 0.0, 0.3333, 0.4181], ["C", 1.0, 0.5, 0.405], ["C", 0.1667, 0.8333, 0.405], ["C", 0.0, 0.0, 0.405], ["C", 0.1667, 0.3333, 0.405], ["C", 0.3333, 0.6667, 0.405], ["C", 0.3333, 0.1667, 0.405], ["C", 0.5, 0.5, 0.405], ["C", 0.6667, 0.8333, 0.405], ["C", 0.5, 1.0, 0.405], ["C", 0.6667, 0.3333, 0.405], ["C", 0.8333, 0.6667, 0.405], ["C", 0.8333, 0.1667, 0.405], ["Si", 1.0, 0.5, 0.3651], ["Si", 0.1667, 0.8333, 0.3651], ["Si", 0.0, 0.0, 0.3651], ["Si", 0.1667, 0.3333, 0.3651], ["Si", 0.3333, 0.6667, 0.3651], ["Si", 0.3333, 0.1667, 0.3651], ["Si", 0.5, 0.5, 0.3651], ["Si", 0.6667, 0.8333, 0.3651], ["Si", 0.5, 1.0, 0.3651], ["Si", 0.6667, 0.3333, 0.3651], ["Si", 0.8333, 0.6667, 0.3651], ["Si", 0.8333, 0.1667, 0.3651], ["C", 0.1667, 0.6667, 0.3518], ["C", 0.3333, 0.0, 0.3518], ["C", 0.1667, 0.1667, 0.3518], ["C", 0.3333, 0.5, 0.3518], ["C", 0.5, 0.8333, 0.3518], ["C", 0.5, 0.3333, 0.3518], ["C", 0.6667, 0.6667, 0.3518], ["C", 0.8333, 0.0, 0.3518], ["C", 0.6667, 0.1667, 0.3518], ["C", 0.8333, 0.5, 0.3518], ["C", 0.0, 0.8333, 0.3518], ["C", 0.0, 0.3333, 0.3518], ["H", 0.1667, 0.6667, 0.3293], ["H", 0.3333, 0.0, 0.3293], ["H", 0.1667, 0.1667, 0.3293], ["H", 0.3333, 0.5, 0.3293], ["H", 0.5, 0.8333, 0.3293], ["H", 0.5, 0.3333, 0.3293], ["H", 0.6667, 0.6667, 0.3293], ["H", 0.8333, 0.0, 0.3293], ["H", 0.6667, 0.1667, 0.3293], ["H", 0.8333, 0.5, 0.3293], ["H", 0.0, 0.8333, 0.3293], ["H", 0.0, 0.3333, 0.3293], ["Si", 0.0028, 0.4961, 0.9986], ["Si", 0.1691, 0.8351, 0.9993], ["Si", 0.0022, 0.0014, 0.9969], ["Si", 0.1662, 0.332, 0.0003], ["Si", 0.3382, 0.6695, 0.9996], ["Si", 0.3365, 0.1712, 0.998], ["Si", 0.5002, 0.4992, 0.0011], ["Si", 0.6689, 0.8372, 0.0008], ["Si", 0.4993, 0.0019, 0.002], ["Si", 0.6658, 0.3333, 0.0017], ["Si", 0.8298, 0.6623, 0.9988], ["Si", 0.8313, 0.165, 0.0015], ["C", 0.1683, 0.6663, 0.0117], ["C", 0.333, 0.0017, 0.0129], ["C", 0.1674, 0.1665, 0.0122], ["C", 0.3336, 0.5006, 0.0127], ["C", 0.5014, 0.8347, 0.0138], ["C", 0.5007, 0.3344, 0.0143], ["C", 0.6677, 0.6692, 0.0128], ["C", 0.8364, 0.0006, 0.0133], ["C", 0.6665, 0.1681, 0.0144], ["C", 0.8372, 0.5004, 0.0124], ["C", 0.9986, 0.8313, 0.011], ["C", 0.9993, 0.3314, 0.0133], ["Si", 0.1667, 0.6664, 0.0524], ["Si", 0.3331, 0.0006, 0.0528], ["Si", 0.1666, 0.1662, 0.0523], ["Si", 0.3333, 0.4998, 0.0529], ["Si", 0.5001, 0.8333, 0.0533], ["Si", 0.4994, 0.3329, 0.0533], ["Si", 0.6673, 0.6676, 0.0529], ["Si", 0.8346, 0.0001, 0.0529], ["Si", 0.6664, 0.1671, 0.0537], ["Si", 0.8347, 0.5006, 0.0527], ["Si", 0.9992, 0.8328, 0.052], ["Si", 0.9996, 0.3327, 0.0531], ["C", 0.1667, 0.5, 0.0662], ["C", 0.3333, 0.8333, 0.0662], ["C", 0.1667, 1.0, 0.0662], ["C", 0.3333, 0.3333, 0.0662], ["C", 0.5, 0.6667, 0.0662], ["C", 0.5, 0.1667, 0.0662], ["C", 0.6667, 0.5, 0.0662], ["C", 0.8333, 0.8333, 0.0662], ["C", 0.6667, 1.0, 0.0662], ["C", 0.8333, 0.3333, 0.0662], ["C", 0.0, 0.6667, 0.0662], ["C", 0.0, 0.1667, 0.0662], ["Si", 0.1667, 0.5, 0.1061], ["Si", 0.3333, 0.8333, 0.1061], ["Si", 0.1667, 1.0, 0.1061], ["Si", 0.3333, 0.3333, 0.1061], ["Si", 0.5, 0.6667, 0.1061], ["Si", 0.5, 0.1667, 0.1061], ["Si", 0.6667, 0.5, 0.1061], ["Si", 0.8333, 0.8333, 0.1061], ["Si", 0.6667, 1.0, 0.1061], ["Si", 0.8333, 0.3333, 0.1061], ["Si", 0.0, 0.6667, 0.1061], ["Si", 0.0, 0.1667, 0.1061], ["C", 0.1667, 0.6667, 0.1194], ["C", 0.3333, 0.0, 0.1194], ["C", 0.1667, 0.1667, 0.1194], ["C", 0.3333, 0.5, 0.1194], ["C", 0.5, 0.8333, 0.1194], ["C", 0.5, 0.3333, 0.1194], ["C", 0.6667, 0.6667, 0.1194], ["C", 0.8333, 0.0, 0.1194], ["C", 0.6667, 0.1667, 0.1194], ["C", 0.8333, 0.5, 0.1194], ["C", 0.0, 0.8333, 0.1194], ["C", 0.0, 0.3333, 0.1194], ["Si", 0.1667, 0.6667, 0.1591], ["Si", 0.3333, 0.0, 0.1591], ["Si", 0.1667, 0.1667, 0.1591], ["Si", 0.3333, 0.5, 0.1591], ["Si", 0.5, 0.8333, 0.1591], ["Si", 0.5, 0.3333, 0.1591], ["Si", 0.6667, 0.6667, 0.1591], ["Si", 0.8333, 0.0, 0.1591], ["Si", 0.6667, 0.1667, 0.1591], ["Si", 0.8333, 0.5, 0.1591], ["Si", 0.0, 0.8333, 0.1591], ["Si", 0.0, 0.3333, 0.1591], ["C", 1.0, 0.5, 0.1723], ["C", 0.1667, 0.8333, 0.1723], ["C", 0.0, 0.0, 0.1723], ["C", 0.1667, 0.3333, 0.1723], ["C", 0.3333, 0.6667, 0.1723], ["C", 0.3333, 0.1667, 0.1723], ["C", 0.5, 0.5, 0.1723], ["C", 0.6667, 0.8333, 0.1723], ["C", 0.5, 1.0, 0.1723], ["C", 0.6667, 0.3333, 0.1723], ["C", 0.8333, 0.6667, 0.1723], ["C", 0.8333, 0.1667, 0.1723], ["Si", 1.0, 0.5, 0.2121], ["Si", 0.1667, 0.8333, 0.2121], ["Si", 0.0, 0.0, 0.2121], ["Si", 0.1667, 0.3333, 0.2121], ["Si", 0.3333, 0.6667, 0.2121], ["Si", 0.3333, 0.1667, 0.2121], ["Si", 0.5, 0.5, 0.2121], ["Si", 0.6667, 0.8333, 0.2121], ["Si", 0.5, 1.0, 0.2121], ["Si", 0.6667, 0.3333, 0.2121], ["Si", 0.8333, 0.6667, 0.2121], ["Si", 0.8333, 0.1667, 0.2121], ["C", 0.1667, 0.6667, 0.2254], ["C", 0.3333, 0.0, 0.2254], ["C", 0.1667, 0.1667, 0.2254], ["C", 0.3333, 0.5, 0.2254], ["C", 0.5, 0.8333, 0.2254], ["C", 0.5, 0.3333, 0.2254], ["C", 0.6667, 0.6667, 0.2254], ["C", 0.8333, 0.0, 0.2254], ["C", 0.6667, 0.1667, 0.2254], ["C", 0.8333, 0.5, 0.2254], ["C", 0.0, 0.8333, 0.2254], ["C", 0.0, 0.3333, 0.2254], ["H", 0.1667, 0.6667, 0.248], ["H", 0.3333, 0.0, 0.248], ["H", 0.1667, 0.1667, 0.248], ["H", 0.3333, 0.5, 0.248], ["H", 0.5, 0.8333, 0.248], ["H", 0.5, 0.3333, 0.248], ["H", 0.6667, 0.6667, 0.248], ["H", 0.8333, 0.0, 0.248], ["H", 0.6667, 0.1667, 0.248], ["H", 0.8333, 0.5, 0.248], ["H", 0.0, 0.8333, 0.248], ["H", 0.0, 0.3333, 0.248], ["O", 0.3279, 0.3377, 0.8891], ["O", 0.4821, 0.4232, 0.6837], ["O", 0.702, 0.8159, 0.736], ["Si", 0.5342, 0.7133, 0.7465], ["Ca", 0.5619, 0.5292, 0.8826], ["Si", 0.2017, 0.8637, 0.9317], ["O", 0.6825, 0.3333, 0.7353], ["O", 0.7974, 0.6614, 0.8967], ["Ca", 0.2705, 0.0148, 0.87], ["O", 0.0154, 0.5142, 0.6114], ["O", 0.9754, 0.645, 0.8152], ["O", 0.5225, 0.8983, 0.8704], ["Ca", 0.341, 0.8319, 0.7506], ["Ca", 0.2544, 0.0851, 0.797], ["O", 0.7686, 0.1456, 0.8591], ["O", 0.36, 0.6809, 0.9653], ["O", 0.5262, 0.2145, 0.6653], ["Ca", 0.5142, 0.1794, 0.926], ["Si", 0.3399, 0.676, 0.9316], ["O", 0.3466, 0.1828, 0.9645], ["O", 0.5085, 0.5477, 0.7443], ["O", 0.0415, 0.7752, 0.9182], ["O", 0.0974, 0.0843, 0.8816], ["O", 0.6714, 0.863, 0.9652], ["Ca", 0.318, 0.3283, 0.6375], ["O", 0.8603, 0.6567, 0.7444], ["O", 0.9863, 0.2697, 0.9222], ["Ca", 0.1853, 0.1814, 0.9306], ["Ca", 0.3176, 0.0159, 0.6409], ["Ca", 0.6699, 0.4777, 0.6401], ["O", 0.818, 0.6527, 0.6115], ["O", 0.653, 0.8315, 0.6129], ["O", 0.4093, 0.1768, 0.7176], ["Si", 0.6447, 0.4773, 0.9523], ["O", 0.1587, 0.3373, 0.9656], ["O", 0.8043, 0.1477, 0.967], ["Ca", 0.228, 0.6747, 0.6285], ["Ca", 0.1199, 0.9781, 0.7041], ["Ca", 0.8852, 0.0108, 0.854], ["O", 0.8337, 0.1612, 0.6121], ["O", 0.6618, 0.3449, 0.967], ["O", 0.0009, 0.9993, 0.9629], ["Ca", 0.9598, 0.3399, 0.8792], ["Si", 0.0404, 0.1969, 0.7523], ["Ca", 0.2494, 0.4053, 0.8139], ["O", 0.3014, 0.7969, 0.9212], ["O", 0.4178, 0.708, 0.7229], ["O", 0.3319, 0.1712, 0.6111], ["O", 0.7941, 0.6316, 0.9635], ["Si", 0.6656, 0.7161, 0.8205], ["O", 0.6762, 0.3241, 0.6117], ["O", 0.263, 0.1591, 0.6734], ["O", 0.1382, 0.2276, 0.7803], ["Si", 0.9561, 0.7663, 0.8326], ["Si", 0.9497, 0.6744, 0.8906], ["O", 0.7871, 0.7086, 0.8416], ["O", 0.4999, 0.7798, 0.7747], ["Ca", 0.8819, 0.3268, 0.7199], ["O", 0.149, 0.8017, 0.6724], ["O", 0.8774, 0.8706, 0.6799], ["O", 0.6995, 0.6688, 0.7908], ["O", 0.2836, 0.2011, 0.839], ["Si", 0.2079, 0.2382, 0.866], ["Si", 0.663, 0.0062, 0.9546], ["O", 0.5186, 0.139, 0.8768], ["Ca", 0.4284, 0.7843, 0.8233], ["Si", 0.0202, 0.6785, 0.7422], ["Si", 0.4291, 0.2492, 0.6863], ["Ca", 0.6556, 0.1481, 0.6401], ["O", 0.2491, 0.8399, 0.7979], ["O", 0.8789, 0.5811, 0.6712], ["O", 0.1977, 0.5844, 0.814], ["O", 0.5054, 0.6118, 0.8338], ["O", 0.015, 0.9135, 0.8146], ["Si", 0.5952, 0.0737, 0.8568], ["Si", 0.5994, 0.8757, 0.898], ["O", 0.4872, 0.7166, 0.9132], ["Si", 0.5251, 0.1952, 0.7436], ["O", 0.2095, 0.5183, 0.9241], ["O", 0.1189, 0.5411, 0.6676], ["O", 0.9992, 0.9906, 0.6134], ["Ca", 0.7321, 0.6511, 0.7053], ["O", 0.276, 0.0224, 0.9184], ["O", 0.4978, 0.4925, 0.6127], ["O", 0.1093, 0.2987, 0.8516], ["O", 0.7072, 0.8859, 0.8186], ["O", 0.7488, 0.884, 0.8924], ["O", 0.1003, 0.3249, 0.7285], ["O", 0.1661, 0.8302, 0.6118], ["O", 0.52, 0.0074, 0.9671], ["Ca", 0.8524, 0.8305, 0.9301], ["O", 0.5165, 0.4988, 0.9667], ["O", 0.1796, 0.8413, 0.9652], ["O", 0.1387, 0.8465, 0.7389], ["O", 0.6328, 0.0058, 0.9214], ["O", 0.0301, 0.5882, 0.7147], ["Ca", 0.8253, 0.9796, 0.6404], ["O", 0.0703, 0.6087, 0.7674], ["Si", 0.0448, 0.6298, 0.6807], ["Ca", 0.8829, 0.86, 0.7701], ["Ca", 0.8214, 0.0087, 0.7091], ["Si", 0.1254, 0.6699, 0.8001], ["O", 0.4752, 0.9794, 0.6134], ["Ca", 0.986, 0.3398, 0.6409], ["Si", 0.0769, 0.3962, 0.9436], ["O", 0.0181, 0.0469, 0.7372], ["O", 0.0119, 0.4766, 0.964], ["O", 0.8286, 0.1649, 0.6744], ["O", 0.5999, 0.4232, 0.9213], ["O", 0.5338, 0.0498, 0.7475], ["O", 0.4641, 0.2332, 0.7717], ["Ca", 0.3222, 0.4724, 0.7136], ["Ca", 0.6444, 0.473, 0.7685], ["O", 0.0389, 0.7915, 0.8631], ["Ca", 0.6671, 0.0353, 0.7854], ["Ca", 0.9746, 0.7994, 0.6406], ["O", 0.1645, 0.3546, 0.6125], ["O", 0.8692, 0.1572, 0.7562], ["O", 0.9611, 0.5359, 0.8858], ["O", 0.5352, 0.0371, 0.8247]]}, "definitions": "The barrier for holes is the channel's valence edge less the insulator's, and that for electrons is the insulator's conduction edge less the channel's. By our own rule, the glass's valence edge passes over one filled level for every 20 anions, which in oxides usually puts it 0.2 to 0.7 eV under the highest, and with nitrogen can put it further. Its conduction edge passes over up to as many empty levels that are spread over fewer than ten atoms.", "run_times": ["r²SCAN and HSE06 on the channel's crystal (8 atoms): 8 s on 16 vCPUs (Intel Xeon).", "melt, quench and vibrations of the glass with PET-MAD, 6 runs (113 atoms): 1,828 to 2,548 s each on 4 vCPUs (AMD EPYC).", "r²SCAN relaxation of the glass in the DFT code, 6 runs (113 atoms): 233 to 663 s each on 16 vCPUs (AMD EPYC, Intel Xeon).", "levels of the glass in the DFT code, once with HSE06 and twice with dielectric-dependent PBE0, 6 runs (113 atoms): 206 to 513 s each on 16 vCPUs (AMD EPYC, Intel Xeon).", "melt and quench of the insulator on the channel with PET-MAD, 10 runs (288 atoms): 1,222 to 1,606 s each on 16 vCPUs (AMD EPYC).", "r²SCAN relaxation of the stack in the DFT code, 10 runs (384 atoms): 162 to 609 s each on 16 vCPUs (AMD EPYC, Intel Xeon)."]}